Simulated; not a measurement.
{"formula": "Ca3Cu7Ge4", "space_group": "Imm2", "property": "optical response and colour of a metal", "method": {"name": "r²SCAN", "program": "dft", "known_error": "In our tests on 21 metals, its reflectance near 633 nm missed the measured one by 4 percentage points in the median, but by 19 to 28 in copper, TiN and AuAl₂, and in an earlier test by 38 in VN."}, "notes": ["The spectrum is that of independent particles, without local fields or spin–orbit coupling. The free electrons' damping isn't calculated, but taken as 0.1 eV. The transitions between bands are smeared by 0.1 eV, and their lifetimes, which would smooth peaks and dips, are left out.", "A reflectance is a flat surface's at normal incidence, and the colour is that of its mirror reflection in daylight. They and ε are means over polarisations. The film is free-standing and has that mean ε, and the sunlight is AM1.5G. The sphere is far smaller than the wavelength, and a value for a range is a mean over photon energy.", "r²SCAN puts the filled d bands of Cu too high, so any transitions from them begin too low, in a true metal by some tenths of an eV.", "The lowest plasmon is taken as the first energy at which ε₁ rises through zero with an ε₂ under 2, or under 5 if that zero is sharp. The strongest peak of energy loss can lie far higher. Over 8 eV ε₁ often grazes zero, so the plasmon can be many eV wide, and another zero could have counted. Its energy hasn't been tested against measurement."], "values": {"unscreened_plasma_energy_of_free_electrons_eV": 3.5, "least_unscreened_plasma_energy_over_polarisations_eV": 2.34, "polarisation_of_plasmon_and_onset": "along a", "lowest_plasmon_eV": 13.96, "interband_onset_eV": null, "reflectance_percent": {"450 nm": 52, "550 nm": 51, "633 nm": 54, "650 nm": 55}, "permittivity_at_633_nm": {"ε1": -3.7, "ε2": 20}, "interband_ε2": {"0.5 eV": 41, "0.75 eV": 31, "1 eV": 23, "1.25 eV": 26, "1.5 eV": 31, "2 eV": 19, "3 eV": 12, "5 eV": 6.8}, "plasmonic_quality_−ε1/ε2_at_633_nm": 0.19, "colour_CIELAB": {"L*": 77, "a*": 1, "b*": 0, "C*": 1}, "sunlight_absorbed_by_an_opaque_piece_percent": 43, "daylight_through_a_10_nm_film_percent": 25, "width_of_hyperbolic_range_eV": 0.0, "absorption_of_a_small_sphere_in_water_um2_per_um3": {"400 to 700 nm": 16, "700 to 1350 nm": 5.4}, "mean_interband_ε2_from_800_to_2500_nm": 29}, "structure": {"cell": {"a": 4.18, "b": 12.51, "c": 8.886}, "sites": [["Ca", "2a", 0, 0, 0], ["Ca", "4d", 0, 0.2982, 0.0032], ["Cu", "2a", 0, 0, 0.4892], ["Cu", "2b", 0, 0.5, 0.1764], ["Cu", "2b", 0, 0.5, 0.8177], ["Cu", "4d", 0, 0.1105, 0.7215], ["Cu", "4d", 0, 0.3497, 0.6339], ["Ge", "4d", 0, 0.135, 0.2782], ["Ge", "4d", 0, 0.3392, 0.3525]], "relaxed_in": "r²SCAN", "starting_structure": "a guess, made by putting other elements into another crystal's structure, and relaxing or resizing it with learned potentials"}, "ground_state": {"method": "r²SCAN", "program": "dft", "energy_above_hull_meV_per_atom": 62, "magnetic_order": "none"}, "notes_on_the_results": {"notes": ["The free electrons' plasma energy is 3.50 eV (4.8 along a, 2.3 along b and 2.9 along c). The plasmon is given for light polarised along a, where the crystal conducts best. That polarisation's ε₁ first rises through zero at 1.27 eV, but with an ε₂ of 20 that is too damped to count as a plasmon. The lowest zero that is sharp, or has little loss, is the plasmon at 13.96 eV.", "Up to 8 eV, the mean ε₂ of the transitions between bands has a local peak of 31 at 1.5 eV. For light polarised along a, the ε₂ of the transitions between bands is already over 1 at 0.3 eV, the lowest energy that is looked at, so no onset is given. A clear window, in which it stays under 1 just above the plasmon, is looked for only where the plasmon lies under 5 eV.", "At 633 nm, by axis, ε is −0.47 + 13i along a, −9.9 + 32i along b and −0.62 + 14i along c. Depending on the polarisation, it reflects 47% along a, 67% along b and 49% along c, a contrast of 19 points by the unrounded values.", "The absorption of a small sphere of it in water has no strong, clear peak between 0.5 and 5 eV, but rises to 75 μm² per μm³ by 5 eV. The sphere's plasmon needs ε₁ near −3.5 and a small ε₂.", "From 2.02 eV to 3.31 eV, ε₁ is negative for one polarisation and positive for another, and that is the widest of several such stretches. But to count as hyperbolic it has to be larger in size than ε₂ in both, and no such range is 0.05 eV wide. Within that stretch it comes nearest at 2.16 eV, where ε is 1.5 + 12i along a, −8.5 + 24i along b and 3.7 + 14i along c."]}, "run_times": {"this_property": ["r²SCAN single point with independent-particle optics (14 atoms, 288 k-points, 144-point k-mesh for the optics, 196 bands, k·p interpolation between the k-points): 2.8 min on 4 vCPUs (AMD EPYC)."]}}